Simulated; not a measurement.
{"formula": "FeTi4S8", "space_group": "C2/m", "property": "magnetocrystalline anisotropy and orbital moments", "method": {"name": "r²SCAN with spin–orbit coupling, in the projected form, by second variation, summed by tetrahedra", "program": "dft", "known_error": "On 20 ferromagnetic metals in our tests, given their measured structures and orders, it had the measured easy direction for 16 and the anisotropy constant within a factor of two for 10, but another order can reverse its sign. r²SCAN has no unique form for spins that can tilt. On 60 random magnets with small cells, in the DFT code but with smearing, older PAW data and coarser k-meshes, the spin–orbit part in its multicollinear form, which we trust less, differed from the projected form's by a median of 21%, and had the other sign for 6. In the projected form, second variation came within 10% of self-consistent runs for 56 of the 58 of those that had both."}, "notes": ["The anisotropy is for 0 K, and includes the dipolar energy. We haven't tested the orbital moments against measurements.", "An element's sites are numbered as they come in the structure.", "The remaining notes are on the crystal's structure and ground state.", "Without a U, r²SCAN can turn an insulating sulfide or selenide with moments into a metal, as r²SCAN did GaV₄S₈ in our tests, though most such metals had no gap in HSE06 either.", "r²SCAN can give a metal moments that are too large, or that the real one lacks, and can choose the wrong order."], "structure": {"cell": {"a": 11.511, "b": 6.866, "c": 8.222, "beta": 133.82}, "sites": [["Fe", "2a", 0, 0, 0], ["Ti", "4h", 0, 0.2598, 0.5], ["Ti", "4i", 0.2551, 0, 0.0063], ["S", "4i", 0.0356, 0, 0.3311], ["S", "4i", 0.4589, 0, 0.6674], ["S", "8j", 0.209, 0.2482, 0.1684]], "relaxed_in": "r²SCAN", "starting_structure": "a calculated one from the Materials Project"}, "values": {"anisotropy_constant_MJ_per_m3": 0.18, "anisotropy_energy_meV_per_magnetic_atom": 0.26, "easy_axis": "[−0.17 0 1]", "hard_axis": "[0.90 0 1]", "direction_is_clear_of_the_k_point_error": true, "spin_magnetisation_T": 0.12, "orbital_moments_μB": {"spins along [−0.17 0 1]": {"Fe": 0.074, "Ti1": -0.005, "Ti2": -0.006}, "spins along b": {"Fe": 0.06, "Ti1": -0.004, "Ti2": -0.008}}}, "ground_state": {"method": "r²SCAN", "program": "dft", "energy_above_hull_meV_per_atom": 0, "magnetic_order": "ferromagnetic"}, "notes_on_the_results": {"notes": ["Spin–orbit coupling is added to the collinear state by second variation. In r²SCAN the spin moments within atomic spheres are Fe 3.13, Ti1 −0.20, Ti2 −0.23, S1 0.04, S3 0.04 μB.", "The easiest direction is [−0.17 0 1]. Spins along b cost 0.261 meV per magnetic atom more, and along [0.90 0 1], the hardest, 0.452. The barrier between the first two is K = 0.178 MJ/m³, to within about 0.008 from the k-points and how they are summed.", "In meV per magnetic atom, the energy along b less that along [−0.17 0 1] is made of +0.245 from spin–orbit coupling in second variation with smearing, +0.024 from removing the smearing and −0.008 from the dipolar fields between the atoms (without a sample's shape). Half the change in each element's spin–orbit energy is Fe +0.273, Ti −0.005, S −0.027. That splits what two elements cause together equally between them, and would add up to the first part if second order were exact.", "Orbital moments are means over a site's atoms, projected on orthogonalised (Löwdin) atomic orbitals, in second variation, and positive where parallel to the atom's spin.", "The anisotropy field 2|K|/M would be 3.87 T and the hardness 4.08, but no field, magnetic hardness or energy product is given as a value where μ₀M is under 0.2 T.", "The dipolar part is summed over the spin density of the run without spin–orbit coupling. It leaves out each atom's field on itself, taking an atom to be all the points that lie nearest to it. With touching spheres as the atoms, it would be −0.009 meV per magnetic atom, in place of −0.008.", "In its projected form, r²SCAN sees the spin density only along the direction that is being tested, so a tilt of the spins away from that direction has no exchange field.", "The finest k-mesh has 1,440 points. The directions' energies are summed on it by tetrahedra, which have no smearing but converge more slowly with the k-mesh. The density, the spin and orbital moments and the elements' shares have a Gaussian smearing of 0.1 eV. The PAW data and the cutoff, of 561 eV, are the defaults of the DFT code."]}, "run_times": {"this_property": ["r²SCAN single point (13 atoms, 180 k-points, spin-polarised): 81 s on 4 vCPUs (Intel Xeon).", "NumPy and SciPy, dipolar sum over the spin density: 11 s on 4 vCPUs (Intel Xeon).", "r²SCAN single point with force-theorem magnetic anisotropy, continued from the converged state (13 atoms, 180 k-points, 1,440-point k-mesh for the non-self-consistent bands, spin-polarised): 6.7 min on 4 vCPUs (Intel Xeon).", "Together these used 33 vCPU-minutes."]}}